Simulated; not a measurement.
{"formula": "Sc2CoIr", "space_group": "P4/mmm", "property": "electric field gradients and quadrupole couplings", "method": {"name": "r²SCAN", "program": "dft", "known_error": "These runs use the DFT code's usual PAW data, as the ground state did."}, "notes": ["The gradients are for atoms at rest. Vzz is the tensor's principal value of largest size. A coupling is the size of eQVzz/h, for the isotope's tabulated quadrupole moment Q (Stone, IAEA, INDC(NDS)-0833, 2021).", "Spin–orbit coupling is left out, which can move the gradients at and beside Ir. In our tests it moved some heavy elements' by next to nothing, and Bi's in Bi₂Se₃ by over half.", "The gradients are those of the magnetic state, whose order, uneven filling of the orbitals or slight distortion can give a site a gradient or an asymmetry that the structure's symmetry forbids. Where it makes a site's atoms differ, the largest is given. An NQR line leaves out the hyperfine field of that order, which would split it.", "The remaining notes are on the crystal's structure and ground state.", "r²SCAN puts the magnetic metals Cr, Fe and Co too low in energy beside many of their compounds, so one that has been made can seem unstable, most of all where that element is among its competing phases.", "r²SCAN can give a metal moments that are too large, or that the real one lacks, and can choose the wrong order."], "caution": "Some of these results are doubtful; see the notes after them.", "values": {"sites": {"Sc": {"Vzz_1e21_V_per_m2": -0.14, "asymmetry": 0.0, "isotope": "45Sc", "quadrupole_coupling_size_MHz": 0.734, "highest_NQR_line_MHz": 0.157}, "Co": {"Vzz_1e21_V_per_m2": 0.8, "asymmetry": 0.0, "isotope": "59Co", "quadrupole_coupling_size_MHz": 8.11, "highest_NQR_line_MHz": 1.74}, "Ir": {"Vzz_1e21_V_per_m2": -0.49, "asymmetry": 0.0, "Vzz_axis": "along c", "isotope": "191Ir", "quadrupole_coupling_size_MHz": 9.67, "highest_NQR_line_MHz": 4.83}}}, "structure": {"cell": {"a": 3.166, "c": 6.412}, "sites": [["Sc", "2g", 0, 0, 0.2443], ["Co", "1c", 0.5, 0.5, 0], ["Ir", "1d", 0.5, 0.5, 0.5]], "relaxed_in": "r²SCAN", "starting_structure": "a calculated one from the Open Quantum Materials Database"}, "ground_state": {"method": "r²SCAN", "program": "dft", "energy_above_hull_meV_per_atom": 36, "magnetic_order": "ferrimagnetic"}, "notes_on_the_results": {"notes": ["At Ir, a coarser mesh of k-points changes the gradient by 12%.", "By Löwdin's projections in the DFT code, Ir's d orbitals hold 8.12 electrons, and dxy + dx²−y² − (dxz + dyz)/2 − dz² is −0.03, with z along the axis of Vzz. These counts move charge from anions to cations, so they compare only between sites with like neighbours, and to about 0.03 electron. A positive imbalance makes Vzz more positive, but uneven p orbitals, which aren't counted, often outweigh it.", "The gradient at Ir is less sure than the known error says.", "At Sc and Co, a coarser mesh of k-points may change the gradient by up to a quarter, or by 0.04 × 10²¹ V/m² where it is small.", "The remaining notes are on the crystal's structure and ground state.", "The crystal lies 36 meV per atom above another structure of this formula, one from the Materials Project in space group Fm-3m."]}, "run_times": {"this_property": ["r²SCAN single point with electric field gradients (4 atoms, 15,000 k-points, spin-polarised): 60 s on 16 vCPUs (Intel Xeon).", "r²SCAN single point with electric field gradients on a coarser k-mesh as a check (4 atoms, 5,832 k-points, spin-polarised): 3.0 min on 4 vCPUs (Intel Xeon).", "r²SCAN single point (4 atoms, 3,468 k-points, spin-polarised): 67 s on 4 vCPUs (AMD EPYC).", "Together these used 33 vCPU-minutes."]}}